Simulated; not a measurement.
{"material": "P6₃/mmc Ta₃AlC₂(0001) on P6₃/mmc CrSb(10-10)", "family": "joints between two conductors", "design": {"substrate": "CrSb", "film": "Ta3AlC2", "fit": 1}, "method": "One abrupt interface between two stoichiometric slabs in vacuum, at 0 K, with the film strained to the substrate. Indices are on the axes of each space group's standard setting. Each crystal was relaxed beforehand in r²SCAN+rVV10 in VASP. The learned potential PET-MAD ranked its faces and endings, and with D3 chose the arrangement, and but for magnetic metals and some other magnets set the film's thinning and inner displacements and each slab's far face, which DFT holds as they are. r²SCAN+rVV10 in our DFT code (PAW, 480 eV, dipole correction) relaxed up to 6 Å on each side of the interface, and the same atoms of each slab alone, for up to three pairs of endings. The values are those of the pair with the highest work of separation less the cost of its two cuts, which is the potential's less what the bare slabs gain in DFT.", "check_against_measurements": {"summary": "The works were compared with published values for 30 pairs. The 6 pairs of solid elements, whose values rest on estimated surface energies, were 0.27 J/m² off (root mean square), but the 24 of a metal on a carbide, nitride or boride, mostly measured as liquid drops and then raised by 28% (the median by which the solid metals' calculated surface energies exceed their liquids' measured surface tensions), were 1.3 J/m² too high on average, and their differences hardly beat predicting none (1.15 against 1.26 J/m²). The work functions of 41 faces, nearly all of elements, were 0.31 eV off, and 0.11 eV too low on average. Works between other compounds, and the distance, are unchecked. About a fifth of the library was added after this comparison: most of its magnets, ordered alloys and semimetals, every crystal of over 24 atoms, and those with Pr, Nd or a noble gas.", "properties": {"work of separation": {"bar": "missed, with an error in a change of 1.18 J/m², against a bar of 0.45 and 1.44 for predicting no change", "least_change_taken_as_resolved": "1.45 J/m²"}, "contact potential": {"bar": "missed, with an error in a change of 0.41 eV, against a bar of 0.30 and 0.82 for predicting no change", "least_change_taken_as_resolved": "0.45 eV"}}}, "warnings": ["r²SCAN often makes a magnetic metal's moments too large, as it may CrSb's.", "Nothing tests how far the two crystals would react in time, or whether this interface could be grown. Other faces, endings or oxygen contents can give very different values."], "caution": "Some of these results are doubtful; see the notes after them.", "substrate": {"formula": "CrSb", "space_group": "P6_3/mmc", "lattice_lengths_A": [4.161, 4.161, 5.501], "face": "(10-10)", "cells_in_the_ending": 1, "outer_planes_before_relaxing": "Sb, Cr₂ at 1.2 Å, Sb at 2.4 Å", "on_the_relaxed_bare_face": "each element's outermost atom lies at a depth of 0.0 Å for Sb and 1.1 Å for Cr", "space_group_note": "The group is that without the spins. The cell was relaxed in a magnetic order of lower symmetry.", "bare_work_function_eV": 5.01}, "film": {"formula": "Ta3AlC2", "space_group": "P6_3/mmc", "lattice_lengths_A": [3.081, 3.081, 19.154], "face": "(0001)", "cells_in_the_ending": 1, "outer_planes_before_relaxing": "Ta, C at 1.3 Å, Ta at 2.6 Å", "on_the_relaxed_bare_face": "each element's outermost atom lies at a depth of 0.0 Å for Ta, 1.1 Å for C and 7.1 Å for Al", "note": "The lattice lengths are the unstrained crystal's, and the bare levels the strained film's.", "bare_work_function_eV": 5.06}, "fit": "8 cells of Ta₃AlC₂(0001) on 3 of CrSb(10-10), with [1-100] along [0001], in 68.7 Å² and 144 atoms; the film is strained by +3.1% and +1.3% in the plane and −1.9% along its normal", "values": {"work_of_separation_J_per_m2": 2.98, "shortest_distance_across_A": 2.77, "contact_potential_eV": 0.05}, "standard_errors": {}, "definitions": {"work_of_separation_J_per_m2": "The energy to part the interface into two relaxed slabs, with the film still strained.", "shortest_distance_across_A": "The shortest distance between an atom of the substrate and one of the film.", "contact_potential_eV": "The film's work function less the substrate's, on the bare faces that join."}, "search": ["the learned potential PET-MAD, with D3's dispersion, relaxed 32 placings of 2 pairs of endings, and has a work of separation of 3.21 J/m² for this one", "CrSb ends, before relaxing and in one cell of its face, in Sb, Cr₂ at 1.2 Å, Sb at 2.4 Å", "Ta₃AlC₂ ends, before relaxing and in one cell of its face, in Ta, C at 1.3 Å, Ta at 2.6 Å", "the potential has no spin, and was given V in place of Cr", "in the search, magnetic CrSb kept its bulk's structure throughout"], "other_endings": ["in the same DFT with Ta₃AlC₂ ending in Al, Ta at 2.2 Å, which ranks 0.80 J/m² behind: contact potential −0.78 eV and work of separation 2.21 J/m², with a bare work function of 4.24 eV for Ta₃AlC₂ and Al–Sb nearest across (its joined cell's furthest atom, of Al, moved 0.54 Å)"], "bonding": "shortest distance across 2.77 Å (Ta–Sb, the film's atom first); contacts within 1.17 times their covalent radii and 0.7 Å of both atoms' shortest: Ta–Sb 13.1 per nm² at 2.77–3.16 Å, Ta–Cr 10.2 per nm² at 3.20–3.35 Å", "magnetism": ["bulk CrSb is antiferromagnetic, with 3.4 µB on Cr, which came lowest from 6 collinear starts in VASP's r²SCAN before it was relaxed, by 107 meV for each magnetic atom; longer and non-collinear orders weren't tried, and the real crystal's may differ", "in our DFT code's spheres, which differ from VASP's, its magnetic atoms nearest the interface have 3.2 to 3.3 µB on Cr, against 3.4 µB on Cr at the bare face; inside the slab they have 3.2 µB on Cr", "CrSb's cells are counted as magnetic ones, and its slab's moments needn't cancel", "with spins started as in the bulk, the joined cell has −0.1 µB, and its parts 0.0"], "moments_of_the_structures_atoms_bohr_magnetons": [-0.0, 3.42, -3.41, 0.0, 0.0, 3.22, -3.21, 0.0, -0.01, 3.17, -3.18, 0.01, -0.0, 3.26, -3.21, 0.01, 0.0, 3.42, -3.42, 0.0, 0.0, 3.22, -3.21, -0.0, 0.0, 3.2, -3.17, 0.01, 0.0, 3.28, -3.32, -0.02, 0.01, 3.42, -3.41, -0.0, 0.0, 3.2, -3.22, 0.0, 0.0, 3.16, -3.18, -0.02, -0.0, 3.29, -3.32, 0.01, -0.1, -0.01, -0.0, -0.0, -0.0, -0.0, -0.0, 0.0, -0.0, 0.0, 0.0, -0.04, 0.1, 0.01, 0.0, 0.0, 0.0, 0.0, 0.0, -0.0, -0.0, 0.0, 0.0, -0.03, 0.1, 0.01, -0.0, 0.0, 0.0, -0.0, 0.0, -0.0, 0.0, 0.0, -0.01, -0.01, -0.1, -0.01, -0.0, -0.0, -0.0, -0.0, 0.0, 0.0, -0.0, -0.0, 0.0, -0.01, -0.1, -0.01, 0.0, -0.0, -0.0, 0.0, -0.0, -0.0, 0.0, 0.0, 0.0, 0.01, 0.1, 0.01, 0.0, 0.0, 0.0, 0.0, 0.0, -0.0, -0.0, -0.0, 0.0, -0.01, 0.1, 0.01, -0.0, 0.0, 0.0, -0.0, 0.0, -0.0, 0.0, 0.0, 0.0, 0.02, -0.1, -0.01, 0.0, -0.0, -0.0, 0.0, -0.0, -0.0, 0.0, 0.0, -0.01, 0.02], "structure": {"cell_A": [[0.0, 5.501, 0.0], [-12.483, 0.0, 0.0], [0.0, 0.0, 44.8]], "symbols": "Sb Cr Cr Sb Sb Cr Cr Sb Sb Cr Cr Sb Sb Cr Cr Sb Sb Cr Cr Sb Sb Cr Cr Sb Sb Cr Cr Sb Sb Cr Cr Sb Sb Cr Cr Sb Sb Cr Cr Sb Sb Cr Cr Sb Sb Cr Cr Sb Al Ta C Ta C Ta Al Ta C Ta C Ta Al Ta C Ta C Ta Al Ta C Ta C Ta Al Ta C Ta C Ta Al Ta C Ta C Ta Al Ta C Ta C Ta Al Ta C Ta C Ta Al Ta C Ta C Ta Al Ta C Ta C Ta Al Ta C Ta C Ta Al Ta C Ta C Ta Al Ta C Ta C Ta Al Ta C Ta C Ta Al Ta C Ta C Ta Al Ta C Ta C Ta", "substrate_atoms": 48, "positions_from_the_learned_potential_A": [[-8.32, 1.38, 6.52], [-6.24, 0.0, 7.72], [-6.24, 2.75, 7.72], [-4.16, 4.13, 8.92], [-6.24, 1.38, 10.12], [-4.16, 0.0, 11.32], [-4.16, 2.75, 11.32], [-6.24, 4.13, 12.52], [-8.32, 1.38, 13.72], [-6.24, 0.0, 14.92], [-6.24, 2.75, 14.92], [-4.16, 4.13, 16.12], [-6.24, 1.38, 17.33], [-8.32, 0.0, 18.53], [-8.32, 2.75, 18.53], [-6.24, 4.13, 19.73], [-4.16, 1.38, 6.52], [-2.08, 0.0, 7.72], [-2.08, 2.75, 7.72], [-0.0, 4.13, 8.92], [-2.08, 1.38, 10.12], [-0.0, 0.0, 11.32], [-0.0, 2.75, 11.32], [-2.08, 4.13, 12.52], [-4.16, 1.38, 13.72], [-2.08, 0.0, 14.92], [-2.08, 2.75, 14.92], [-0.0, 4.13, 16.12], [-2.08, 1.38, 17.33], [-4.16, 0.0, 18.53], [-4.16, 2.75, 18.53], [-2.08, 4.13, 19.73], [-12.48, 1.38, 6.52], [-10.4, 0.0, 7.72], [-10.4, 2.75, 7.72], [-8.32, 4.13, 8.92], [-10.4, 1.38, 10.12], [-8.32, 0.0, 11.32], [-8.32, 2.75, 11.32], [-10.4, 4.13, 12.52], [-12.48, 1.38, 13.72], [-10.4, 0.0, 14.92], [-10.4, 2.75, 14.92], [-8.32, 4.13, 16.12], [-10.4, 1.38, 17.33], [0.0, 0.0, 18.53], [0.0, 2.75, 18.53], [-10.4, 4.13, 19.73], [-6.74, 3.73, 38.28], [-6.75, 0.06, 36.12], [-8.3, 4.63, 34.92], [-6.74, 3.71, 33.63], [-6.74, 0.04, 32.34], [-8.3, 4.62, 31.12], [-6.74, 3.69, 28.93], [-8.3, 4.62, 26.74], [-6.75, 0.05, 25.56], [-6.75, 3.74, 24.24], [-8.3, 4.64, 22.93], [-6.77, 0.15, 21.86], [-9.86, 3.73, 38.28], [-9.87, 0.06, 36.12], [-11.42, 4.63, 34.92], [-9.86, 3.71, 33.63], [-9.86, 0.04, 32.34], [-11.42, 4.62, 31.12], [-9.86, 3.69, 28.93], [-11.42, 4.62, 26.74], [-9.85, 0.05, 25.56], [-9.84, 3.74, 24.24], [-11.43, 4.63, 22.93], [-9.83, 0.15, 21.86], [-8.3, 0.98, 38.28], [-8.31, 2.81, 36.12], [-9.86, 1.88, 34.92], [-8.3, 0.96, 33.63], [-8.3, 2.79, 32.34], [-9.86, 1.87, 31.12], [-8.3, 0.94, 28.93], [-9.86, 1.87, 26.74], [-8.3, 2.81, 25.55], [-8.3, 1.01, 24.26], [-9.83, 1.97, 22.95], [-8.31, 2.85, 21.52], [-0.5, 3.73, 38.28], [-0.5, 0.06, 36.12], [-2.06, 4.63, 34.92], [-0.5, 3.71, 33.63], [-0.5, 0.04, 32.34], [-2.06, 4.62, 31.12], [-0.5, 3.69, 28.93], [-2.06, 4.62, 26.74], [-0.49, 0.03, 25.56], [-0.49, 3.72, 24.27], [-2.06, 4.6, 22.95], [-0.5, 0.04, 21.66], [-11.42, 0.98, 38.28], [-11.43, 2.81, 36.12], [-0.5, 1.88, 34.92], [-11.42, 0.96, 33.63], [-11.42, 2.79, 32.34], [-0.5, 1.87, 31.12], [-11.42, 0.94, 28.93], [-0.5, 1.87, 26.74], [-11.41, 2.79, 25.54], [-11.42, 0.94, 24.27], [-0.49, 1.81, 23.01], [-11.45, 2.75, 21.84], [-3.62, 3.73, 38.28], [-3.62, 0.06, 36.12], [-5.18, 4.63, 34.92], [-3.62, 3.71, 33.63], [-3.62, 0.04, 32.34], [-5.18, 4.62, 31.12], [-3.62, 3.69, 28.93], [-5.18, 4.62, 26.74], [-3.63, 0.03, 25.56], [-3.62, 3.72, 24.27], [-5.17, 4.64, 22.93], [-3.62, 0.04, 21.68], [-2.06, 0.98, 38.28], [-2.06, 2.81, 36.12], [-3.62, 1.88, 34.92], [-2.06, 0.96, 33.63], [-2.06, 2.79, 32.34], [-3.62, 1.87, 31.12], [-2.06, 0.94, 28.93], [-3.62, 1.87, 26.74], [-2.06, 2.78, 25.54], [-2.06, 0.89, 24.25], [-3.63, 1.82, 23.01], [-2.06, 2.69, 21.91], [-5.18, 0.98, 38.28], [-5.18, 2.81, 36.12], [-6.74, 1.88, 34.92], [-5.18, 0.96, 33.63], [-5.18, 2.79, 32.34], [-6.74, 1.87, 31.12], [-5.18, 0.94, 28.93], [-6.74, 1.87, 26.74], [-5.19, 2.79, 25.54], [-5.18, 0.95, 24.27], [-6.77, 1.98, 22.95], [-5.15, 2.75, 21.83]], "relaxed_positions_A": [[-8.32, 1.38, 6.52], [-6.24, 0.0, 7.72], [-6.24, 2.75, 7.72], [-4.16, 4.13, 8.92], [-6.24, 1.38, 10.12], [-4.16, 0.0, 11.32], [-4.16, 2.75, 11.32], [-6.24, 4.13, 12.52], [-8.32, 1.38, 13.72], [-6.22, -0.0, 14.91], [-6.26, 2.77, 14.92], [-4.16, 4.06, 16.18], [-6.24, 1.38, 17.28], [-8.31, 0.11, 18.77], [-8.32, 2.69, 18.35], [-6.3, 3.94, 19.51], [-4.16, 1.38, 6.52], [-2.08, 0.0, 7.72], [-2.08, 2.75, 7.72], [0.0, 4.13, 8.92], [-2.08, 1.38, 10.12], [0.0, 0.0, 11.32], [0.0, 2.75, 11.32], [-2.08, 4.13, 12.52], [-4.16, 1.38, 13.72], [-2.08, -0.02, 14.95], [-2.08, 2.75, 14.91], [0.01, 4.05, 16.18], [-2.08, 1.38, 17.31], [-4.29, 0.06, 18.53], [-4.03, 2.66, 18.76], [-2.08, 4.5, 19.55], [-12.48, 1.38, 6.52], [-10.4, 0.0, 7.72], [-10.4, 2.75, 7.72], [-8.32, 4.13, 8.92], [-10.4, 1.38, 10.12], [-8.32, 0.0, 11.32], [-8.32, 2.75, 11.32], [-10.4, 4.13, 12.52], [-12.48, 1.38, 13.72], [-10.43, -0.0, 14.9], [-10.39, 2.77, 14.92], [-8.32, 4.27, 16.14], [-10.4, 1.38, 17.28], [0.12, 0.06, 18.52], [-0.13, 2.66, 18.77], [-10.34, 3.96, 19.51], [-6.74, 3.72, 38.28], [-6.74, 0.06, 36.12], [-8.3, 4.63, 34.91], [-6.74, 3.71, 33.62], [-6.74, 0.04, 32.33], [-8.3, 4.62, 31.12], [-6.74, 3.69, 28.92], [-8.3, 4.62, 26.73], [-6.75, 0.05, 25.51], [-6.75, 3.72, 24.19], [-8.3, 4.63, 22.86], [-6.74, 0.1, 21.72], [-9.86, 3.72, 38.28], [-9.86, 0.06, 36.12], [-11.42, 4.63, 34.91], [-9.86, 3.71, 33.62], [-9.86, 0.04, 32.33], [-11.42, 4.62, 31.12], [-9.86, 3.69, 28.92], [-11.42, 4.62, 26.73], [-9.85, 0.05, 25.51], [-9.85, 3.72, 24.19], [-11.42, 4.63, 22.89], [-9.86, 0.11, 21.72], [-8.3, 0.97, 38.28], [-8.3, 2.81, 36.12], [-9.86, 1.88, 34.91], [-8.3, 0.96, 33.62], [-8.3, 2.79, 32.33], [-9.86, 1.86, 31.12], [-8.3, 0.94, 28.92], [-9.86, 1.86, 26.73], [-8.3, 2.8, 25.5], [-8.3, 0.99, 24.19], [-9.86, 1.92, 22.9], [-8.3, 2.8, 21.62], [-0.5, 3.72, 38.28], [-0.5, 0.06, 36.12], [-2.06, 4.63, 34.91], [-0.5, 3.71, 33.62], [-0.5, 0.04, 32.33], [-2.06, 4.62, 31.12], [-0.5, 3.69, 28.92], [-2.06, 4.62, 26.73], [-0.49, 0.04, 25.52], [-0.5, 3.71, 24.21], [-2.06, 4.63, 22.91], [-0.5, 0.09, 21.69], [-11.42, 0.97, 38.28], [-11.42, 2.81, 36.12], [-0.5, 1.88, 34.91], [-11.42, 0.96, 33.62], [-11.42, 2.79, 32.33], [-0.5, 1.86, 31.12], [-11.42, 0.94, 28.92], [-0.5, 1.86, 26.73], [-11.42, 2.8, 25.51], [-11.42, 0.96, 24.21], [-0.52, 1.87, 22.93], [-11.45, 2.78, 21.75], [-3.62, 3.72, 38.28], [-3.62, 0.06, 36.12], [-5.18, 4.63, 34.91], [-3.62, 3.71, 33.62], [-3.62, 0.04, 32.33], [-5.18, 4.62, 31.12], [-3.62, 3.69, 28.92], [-5.18, 4.62, 26.73], [-3.62, 0.04, 25.52], [-3.62, 3.71, 24.21], [-5.18, 4.63, 22.89], [-3.62, 0.09, 21.7], [-2.06, 0.97, 38.28], [-2.06, 2.81, 36.12], [-3.62, 1.88, 34.91], [-2.06, 0.96, 33.62], [-2.06, 2.79, 32.33], [-3.62, 1.86, 31.12], [-2.06, 0.94, 28.92], [-3.62, 1.86, 26.73], [-2.06, 2.8, 25.51], [-2.06, 0.96, 24.21], [-3.6, 1.87, 22.93], [-2.06, 2.78, 21.72], [-5.18, 0.97, 38.28], [-5.18, 2.81, 36.12], [-6.74, 1.88, 34.91], [-5.18, 0.96, 33.62], [-5.18, 2.79, 32.33], [-6.74, 1.86, 31.12], [-5.18, 0.94, 28.92], [-6.74, 1.86, 26.73], [-5.19, 2.8, 25.51], [-5.18, 0.96, 24.21], [-6.74, 1.92, 22.9], [-5.15, 2.78, 21.75]], "largest_force_eV_per_A": 0.128}, "notes_on_the_results": {"warnings": ["Relaxation hadn't settled in the joined cell (0.13 eV/Å)."]}, "run_times": ["structure search with the learned potential PET-MAD and D3 (144 atoms): 162 s on 16 vCPUs (Intel Xeon).", "r²SCAN+rVV10 relaxation of a slab in our DFT code (144 atoms): 13,180 s on 16 vCPUs (Intel Xeon).", "r²SCAN+rVV10 relaxation of a slab in our DFT code, 6 runs (48 to 144 atoms): 118 to 5,314 s each on 16 vCPUs (AMD EPYC).", "r²SCAN+rVV10 single point of a slab in our DFT code, 2 runs (144 atoms): 1,710 to 2,231 s each on 60 vCPUs (AMD EPYC).", "r²SCAN+rVV10 single point of a slab in our DFT code, 3 runs (48 to 96 atoms): 62 to 117 s each on 16 vCPUs (AMD EPYC, Intel Xeon)."]}